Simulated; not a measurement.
{"layers_of": "Me-amd", "formula": "C4H9N2", "series": "Only the coverage changes.", "abbreviations": {"Me-amd": "N,N'-dimethylacetamidinate, C4H9N2"}, "face": "MnP-type RhSi(011)", "about": "Part of a network of reactions for the thermal atomic layer deposition of RhSi on itself. The slab was cut from the crystal at rev-vdW-DF2's lattice (a = 5.570, b = 3.107, c = 6.393 Å), and is 7.0 Å thick, with its lowest 50% of atoms held and Si outermost. In rev-vdW-DF2 it had the lowest surface energy of 38 endings of 9 low-index faces that aren't polar, each in its smallest cell, at chemical potentials midway between those of the film's equilibria with its two neighbouring solids. In rev-vdW-DF2's tests of this slab with Cl, CO and an adatom, a finer k-mesh than the energies' moved an energy of adsorption by up to 0.02 eV (1.2%), and more held layers by 0.05 eV (3.8%), where the percentages are of those energies' mean size. The film is taken to be this form of the crystal, though it may grow in another, or be amorphous.", "method": "Plane-wave PAW DFT in our DFT code. rev-vdW-DF2 made the structures and vibrations, from starts that learned potentials proposed, and r²SCAN+rVV10, optB88-vdW and RPBE are single points on those structures. optB88-vdW is close kin to rev-vdW-DF2, so their agreement shows little. RPBE has no dispersion, so it binds large fragments too weakly, to the slab and to each other. A star marks what is adsorbed. Energies are electronic, with no zero-point energy unless they say so. PET-MAD ran with D3 dispersion. The slab is Rh48Si48, with its lowest 48 atoms held, in a cell of 1.58 nm² by 27.5 Å, with a dipole correction. Its k-mesh is 2×2 shifted for structures and 2×2 shifted for energies, which are extrapolated from a Gaussian smearing of 0.2 eV. Each energy had a search for lower electronic states. rev-vdW-DF2's also tested for a magnet, and the other methods have spin only where it found one. Each layer is the lowest that was found with every copy whole and touching the slab, and with no atom of the slab over about 1.8 Å from its site. It has to repeat with the cell, so an order that doesn't fit is missed. Copies may not come within bonding distance, of about 1.25 single bonds, except by metal, Si or B atoms, or as bare P. Nothing here tests a layer against breaking up, or against a compound of the film. The cell holds only a few copies, and some counts can't pack evenly in it. So where the binding jumps, and by how much, depends on the cell as well as on the ligand. ", "known_errors": ["Against 9 binding energies of H, O and small molecules on Ru, Rh and Ir, derived from measurements, the mean absolute error was 0.33 eV (29% of the mean size) in rev-vdW-DF2, 0.49 (43%) in r²SCAN+rVV10, 0.33 (29%) in optB88-vdW and 0.29 (25%) in RPBE. In rev-vdW-DF2, all of them were too strong. RPBE's error is mostly that of NH₃ and two alkanes, which it binds too weakly or not at all. In rev-vdW-DF2, 7 differences between them of over 0.2 eV (0.61 on average) were 25% off, and 100% had the right sign. So rev-vdW-DF2 missed our pass mark (0.2 eV and 25%, with differences under 50% off and 85% right in sign). Trends between faces are barely tested. No measured case had a halogen, a precursor or a large ligand, or was on Mo or a compound.", "Against the 7 densest layers seen in vacuum on Ru and Rh, the mean absolute error was 0.10 of a layer (17% of the mean size) in rev-vdW-DF2, 0.14 (23%) in r²SCAN+rVV10, 0.10 (17%) in optB88-vdW and 0.08 (14%) in RPBE. Ours end where one more molecule binds by under 30 kT, partly at assumed temperatures, and Cl's and Br's were 56% and 31% too dense in rev-vdW-DF2, though slow sticking may limit the measured ones. Against 2 measured falls of binding with coverage on Ru, the mean absolute error was 0.18 eV (41% of the mean size) in rev-vdW-DF2, 0.15 (34%) in r²SCAN+rVV10, 0.18 (40%) in optB88-vdW and 0.07 (16%) in RPBE. So rev-vdW-DF2 met our pass mark (20% in the layers, and 0.2 eV and 50% in the falls). No measured case was of a large ligand, or on Mo or a compound.", "For 42 random fragments and faces, a search twice as long from another seed differed by 0.010 eV a copy on average over 216 counts (4% of their mean change with coverage), and 0.24 at worst, where no atom of the slab had moved by over 0.8 Å. Where one had, it was 0.037 eV a copy on average over 69 counts (11% of their mean change with coverage), and 0.23 at worst.", "In 54 random cases with no spin in the narrower cells, VASP's r²SCAN+rVV10 gave the changes in a copy's mean energy with coverage within 0.011 eV of this program's on average (2.4% of their mean size), and 0.05 eV at worst."], "search": "At each count the learned potential PET-MAD began 80 to 96 relaxations, of ordered and random arrangements and of changes to the lowest. Another learned potential also ranked the lowest, with short anneals. DFT relaxed up to 5 of each count, and a lower one may exist.", "reaction": "4 CH4(g) + 2 NH3(g) → Me-amd* + 6.5 H2(g)", "how_to_read": "A further copy's energy is the mean for those added since the row before. Structures have z from the clean slab's highest atom, and leave out H. Distances between copies leave out H.", "clean_face_in_rev-vdW-DF2": {"sides_Å": [[13.22, 0.0], [-5.57, 11.98]], "repeats_of_its_smallest_cell": 4, "work_function_eV": 4.84, "highest_atoms_Å": "Si 11.71 0.80 -1.38; Si 7.02 3.80 -1.38; Si -2.37 9.79 -1.38; Si 2.32 6.80 -1.38; Si 4.75 9.46 -1.38; Si 5.62 0.48 -1.38; Si 9.45 6.47 -1.38; Si 0.93 3.47 -1.38; Rh 2.45 9.17 -0.78; Rh 3.32 0.18 -0.78; Rh 7.15 6.17 -0.78; Rh -1.38 3.18 -0.78; Rh 7.72 1.59 -0.78; Rh 3.02 4.59 -0.78; Rh 6.85 10.58 -0.78; Rh -1.67 7.58 -0.78; Rh 4.15 11.64 -0.54; Rh 5.02 2.65 -0.54; Rh 8.85 8.64 -0.54; Rh 0.33 5.65 -0.54; Rh 4.55 7.17 -0.54; Rh -0.15 10.17 -0.54; Rh 9.24 4.18 -0.54; Rh 0.72 1.18 -0.54; Si 9.94 1.96 0.00; Si 5.25 4.96 0.00; Si -4.14 10.95 0.00; Si 0.55 7.96 0.00; Si 1.85 11.34 0.00; Si 2.72 2.35 0.00; Si 6.54 8.35 0.00; Si -1.97 5.35 0.00"}, "layers": [{"copies": 1, "per_nm²": 0.6, "each_further_copy_eV": {"rev-vdW-DF2": 2.61, "r²SCAN+rVV10": 3.03, "optB88-vdW": 2.45, "RPBE": 4.4, "range": "1.95 eV, 62% of their mean size (0.58 eV without RPBE)", "signs": "agree"}, "in_rev-vdW-DF2": {"copies_by_their_bonds": {"N to 1 Si (×2)": 1}, "bonds_to_the_slab_Å": {"N–Si": "1.86"}, "mean_bader_charge_e": -0.84, "work_function_eV": 3.75, "largest_move_of_a_slab_atom_Å": 0.29, "structure_Å": "C 10.92 6.03 2.80; N 10.85 4.81 1.98; C 10.66 3.62 2.60; C 10.83 3.58 4.10; N 10.33 2.46 1.99; C 10.20 1.25 2.83"}}, {"copies": 2, "per_nm²": 1.3, "each_further_copy_eV": {"rev-vdW-DF2": 2.76, "r²SCAN+rVV10": 3.23, "optB88-vdW": 2.56, "RPBE": 4.61, "range": "2.05 eV, 62% of their mean size (0.67 eV without RPBE)", "signs": "agree"}, "mean_of_all_copies_eV": {"rev-vdW-DF2": 2.69, "r²SCAN+rVV10": 3.13, "optB88-vdW": 2.5, "RPBE": 4.51}, "in_rev-vdW-DF2": {"copies_by_their_bonds": {"N to 1 Si (×2)": 2}, "bonds_to_the_slab_Å": {"N–Si": "1.87"}, "to_the_nearest_other_copy_Å": "4.49", "mean_bader_charge_e": -0.88, "work_function_eV": 3.03, "largest_move_of_a_slab_atom_Å": 0.29, "structure_Å": "C 10.68 1.96 2.79; N 9.59 1.40 1.96; C 8.57 0.76 2.58; C 8.43 0.94 4.07; N 7.66 -0.03 1.97; C 6.57 -0.58 2.78; C 6.08 4.83 2.77; N 4.95 4.32 1.96; C 3.95 3.66 2.59; C 3.86 3.79 4.09; N 3.01 2.90 1.99; C 1.94 2.32 2.82"}}, {"copies": 3, "per_nm²": 1.9, "each_further_copy_eV": {"rev-vdW-DF2": 2.86, "r²SCAN+rVV10": 3.35, "optB88-vdW": 2.65, "RPBE": 5.11, "range": "2.46 eV, 70% of their mean size (0.70 eV without RPBE)", "signs": "agree"}, "mean_of_all_copies_eV": {"rev-vdW-DF2": 2.74, "r²SCAN+rVV10": 3.2, "optB88-vdW": 2.55, "RPBE": 4.71}, "in_rev-vdW-DF2": {"copies_by_their_bonds": {"N to 1 Si (×2)": 2, "N to 1 Rh; N to 1 Si": 1}, "bonds_to_the_slab_Å": {"N–Rh": "2.20", "N–Si": "1.82 to 1.88"}, "to_the_nearest_other_copy_Å": "3.26 to 4.18", "mean_bader_charge_e": -0.83, "work_function_eV": 2.7, "largest_move_of_a_slab_atom_Å": 0.28, "structure_Å": "C 6.07 4.90 2.78; N 4.99 4.30 1.98; C 4.08 3.52 2.60; C 4.21 3.37 4.09; N 3.06 2.86 1.99; C 1.99 2.30 2.83; C 6.58 -0.56 2.76; N 7.71 -0.08 1.96; C 8.71 0.60 2.58; C 8.77 0.54 4.08; N 9.66 1.33 1.96; C 10.73 1.92 2.78; C 7.04 9.28 2.82; N 6.10 8.57 1.95; C 4.90 8.15 2.46; C 4.54 8.56 3.87; N 4.09 7.42 1.73; C 2.89 6.88 2.35"}}, {"copies": 4, "per_nm²": 2.5, "each_further_copy_eV": {"rev-vdW-DF2": 3.03, "r²SCAN+rVV10": 3.53, "optB88-vdW": 2.88, "RPBE": 5.34, "range": "2.46 eV, 67% of their mean size (0.65 eV without RPBE)", "signs": "agree"}, "mean_of_all_copies_eV": {"rev-vdW-DF2": 2.82, "r²SCAN+rVV10": 3.28, "optB88-vdW": 2.64, "RPBE": 4.87}, "in_rev-vdW-DF2": {"copies_by_their_bonds": {"N to 1 Rh; N to 1 Si": 4}, "bonds_to_the_slab_Å": {"N–Rh": "2.22", "N–Si": "1.82"}, "to_the_nearest_other_copy_Å": "4.05", "mean_bader_charge_e": -0.71, "work_function_eV": 2.7, "largest_move_of_a_slab_atom_Å": 0.18, "structure_Å": "C -3.97 11.84 2.82; N -3.97 10.67 1.95; C -3.85 9.42 2.48; C -3.51 9.29 3.94; N -4.03 8.37 1.72; C -3.96 7.05 2.33; C 10.11 2.85 2.82; N 10.12 1.68 1.95; C 10.24 0.43 2.48; C 10.58 0.30 3.94; N 10.06 -0.62 1.72; C 10.13 -1.94 2.33; C 0.74 4.05 2.33; N 0.67 5.37 1.72; C 0.84 6.43 2.48; C 1.18 6.29 3.94; N 0.72 7.68 1.95; C 0.72 8.85 2.82; C 5.41 5.85 2.82; N 5.42 4.68 1.95; C 5.54 3.43 2.48; C 5.88 3.30 3.94; N 5.37 2.37 1.72; C 5.43 1.06 2.34"}}, {"copies": 5, "per_nm²": 3.2, "each_further_copy_eV": {"rev-vdW-DF2": 3.52, "r²SCAN+rVV10": 4.04, "optB88-vdW": 3.14, "RPBE": 6.46, "range": "3.32 eV, 77% of their mean size (0.90 eV without RPBE)", "signs": "agree"}, "mean_of_all_copies_eV": {"rev-vdW-DF2": 2.96, "r²SCAN+rVV10": 3.43, "optB88-vdW": 2.74, "RPBE": 5.18}, "in_rev-vdW-DF2": {"copies_by_their_bonds": {"N to 1 Si (×2)": 3, "N to 1 Rh; N to 1 Si": 2}, "bonds_to_the_slab_Å": {"N–Rh": "2.20 to 2.21", "N–Si": "1.84 to 1.91"}, "to_the_nearest_other_copy_Å": "3.14 to 3.25", "mean_bader_charge_e": -0.85, "work_function_eV": 2.25, "largest_move_of_a_slab_atom_Å": 0.29, "structure_Å": "C 9.28 1.66 2.88; N 10.01 2.59 2.03; C 10.59 3.65 2.63; C 10.47 3.75 4.13; N 11.26 4.63 1.99; C 12.25 5.39 2.75; C -2.67 11.38 2.68; N -3.58 10.48 1.97; C -3.74 9.23 2.50; C -3.43 9.03 3.96; N -4.13 8.23 1.75; C -4.27 6.92 2.37; C 0.92 11.98 2.74; N 1.23 10.79 1.94; C 1.26 9.59 2.56; C 1.32 9.59 4.07; N 1.24 8.41 1.90; C 1.88 7.25 2.56; C 5.55 9.05 2.66; N 5.84 7.82 1.92; C 5.78 6.63 2.55; C 5.73 6.59 4.06; N 5.76 5.43 1.91; C 6.22 4.25 2.65; C 2.87 3.61 2.77; N 2.15 2.65 1.95; C 1.11 1.97 2.50; C 0.94 2.02 4.00; N 0.29 1.28 1.73; C -0.75 0.50 2.38"}}, {"copies": 6, "per_nm²": 3.8, "each_further_copy_eV": {"rev-vdW-DF2": 4.58, "r²SCAN+rVV10": 4.91, "optB88-vdW": 4.29, "RPBE": 7.44, "range": "3.15 eV, 59% of their mean size (0.62 eV without RPBE)", "signs": "agree"}, "mean_of_all_copies_eV": {"rev-vdW-DF2": 3.23, "r²SCAN+rVV10": 3.68, "optB88-vdW": 3.0, "RPBE": 5.56}, "in_rev-vdW-DF2": {"copies_by_their_bonds": {"N to 1 Si (×2)": 2, "N to 1 Si": 2, "N to 1 Rh; N to 1 Si": 2}, "bonds_to_the_slab_Å": {"N–Rh": "2.14 to 2.19", "N–Si": "1.82 to 1.89"}, "to_the_nearest_other_copy_Å": "3.04 to 3.20", "mean_bader_charge_e": -0.8, "work_function_eV": 3.17, "largest_move_of_a_slab_atom_Å": 0.3, "structure_Å": "C 2.97 2.80 2.90; N 2.53 1.71 2.02; C 2.21 0.55 2.62; C 2.42 0.47 4.12; N 1.70 -0.55 2.00; C 1.12 -1.59 2.85; C 0.02 12.21 2.29; N 1.32 11.59 2.04; C 2.00 11.30 3.20; C 3.45 10.96 3.11; N 1.37 11.39 4.34; C 2.14 11.16 5.55; C 0.05 3.99 2.29; N 0.47 5.24 1.70; C 0.89 6.23 2.45; C 1.08 6.10 3.95; N 1.21 7.43 1.87; C 2.19 8.25 2.56; C 5.93 8.91 2.83; N 6.13 7.74 1.98; C 6.03 6.54 2.59; C 6.17 6.49 4.09; N 5.79 5.37 1.96; C 5.86 4.16 2.78; C 8.54 2.22 2.71; N 9.82 1.91 2.10; C 10.85 1.69 2.99; C 12.08 1.05 2.43; N 10.65 1.94 4.25; C 11.69 1.62 5.20; C -1.39 9.29 2.09; N -1.86 8.03 1.52; C -2.21 7.07 2.34; C -2.25 7.26 3.84; N -2.56 5.86 1.83; C -3.51 5.07 2.60"}}, {"copies": 7, "per_nm²": 4.4, "each_further_copy_eV": {"rev-vdW-DF2": 5.99, "r²SCAN+rVV10": 6.41, "optB88-vdW": 5.73, "RPBE": 9.06, "range": "3.33 eV, 49% of their mean size (0.68 eV without RPBE)", "signs": "agree"}, "mean_of_all_copies_eV": {"rev-vdW-DF2": 3.62, "r²SCAN+rVV10": 4.07, "optB88-vdW": 3.39, "RPBE": 6.06}, "in_rev-vdW-DF2": {"copies_by_their_bonds": {"N to 1 Si": 4, "N to 1 Rh; N to 1 Si": 2, "N to 1 Si (×2)": 1}, "bonds_to_the_slab_Å": {"N–Rh": "2.15 to 2.23", "N–Si": "1.80 to 1.87"}, "to_the_nearest_other_copy_Å": "2.80 to 3.04", "mean_bader_charge_e": -0.76, "work_function_eV": 3.63, "largest_move_of_a_slab_atom_Å": 0.35, "structure_Å": "C -1.93 10.95 2.08; N -3.40 10.96 2.05; C -4.00 10.94 3.29; C -5.48 11.13 3.33; N -3.29 10.80 4.37; C -3.95 10.95 5.65; C 0.57 2.06 1.98; N 2.03 2.18 1.99; C 2.59 2.28 3.26; C 4.08 2.28 3.34; N 1.83 2.35 4.31; C 2.45 2.34 5.61; C 6.22 5.43 2.83; N 5.13 5.15 1.93; C 3.86 5.18 2.40; C 3.59 5.49 3.85; N 2.86 4.98 1.57; C 1.55 5.07 2.16; C 5.20 8.69 2.65; N 6.43 8.38 1.94; C 7.62 8.19 2.56; C 7.71 7.98 4.05; N 8.69 8.15 1.81; C 9.94 7.88 2.48; C 0.98 13.20 1.90; N 1.59 11.89 2.00; C 1.58 11.38 3.30; C 2.71 10.48 3.69; N 0.69 11.82 4.13; C 0.77 11.42 5.52; C -1.65 4.46 2.87; N -1.36 5.61 2.00; C -0.75 6.66 2.61; C -0.82 6.74 4.11; N -0.05 7.61 1.97; C 0.62 8.59 2.81; C 10.70 0.45 2.32; N 10.01 1.69 1.96; C 9.32 2.32 2.97; C 8.65 3.60 2.60; N 9.27 1.80 4.15; C 8.54 2.48 5.20"}}, {"copies": 8, "per_nm²": 5.1, "each_further_copy_eV": {"rev-vdW-DF2": 7.43, "r²SCAN+rVV10": 7.85, "optB88-vdW": 7.11, "RPBE": 10.93, "range": "3.82 eV, 46% of their mean size (0.74 eV without RPBE)", "signs": "agree"}, "mean_of_all_copies_eV": {"rev-vdW-DF2": 4.1, "r²SCAN+rVV10": 4.54, "optB88-vdW": 3.85, "RPBE": 6.67}, "in_rev-vdW-DF2": {"copies_by_their_bonds": {"N to 1 Si": 8}, "bonds_to_the_slab_Å": {"N–Si": "1.79"}, "to_the_nearest_other_copy_Å": "2.90", "mean_bader_charge_e": -0.73, "work_function_eV": 4.79, "largest_move_of_a_slab_atom_Å": 0.31, "structure_Å": "C 9.01 1.65 2.88; N 10.21 1.67 2.06; C 11.37 1.48 2.82; C 12.65 1.44 2.07; N 11.22 1.35 4.09; C 12.31 1.16 5.02; C -5.08 10.64 2.89; N -3.88 10.66 2.06; C -2.72 10.47 2.82; C -1.44 10.43 2.07; N -2.87 10.34 4.09; C -1.77 10.15 5.02; C -0.38 7.64 2.88; N 0.82 7.66 2.06; C 1.98 7.47 2.82; C 3.26 7.43 2.07; N 1.83 7.34 4.09; C 2.92 7.15 5.02; C 4.31 4.65 2.89; N 5.51 4.67 2.06; C 6.67 4.47 2.82; C 7.95 4.43 2.07; N 6.53 4.35 4.09; C 7.62 4.16 5.02; C 2.83 1.38 2.89; N 2.35 2.47 2.06; C 1.68 3.44 2.82; C 1.11 4.59 2.07; N 1.63 3.25 4.09; C 0.99 4.17 5.02; C 7.53 -1.62 2.88; N 7.04 -0.52 2.06; C 6.38 0.44 2.82; C 5.80 1.59 2.07; N 6.32 0.26 4.09; C 5.69 1.17 5.02; C 6.66 7.37 2.89; N 6.17 8.47 2.06; C 5.51 9.43 2.82; C 4.93 10.58 2.07; N 5.45 9.25 4.09; C 4.82 10.16 5.02; C 11.35 4.37 2.88; N 10.86 5.47 2.06; C 10.20 6.44 2.82; C 9.63 7.58 2.07; N 10.15 6.25 4.09; C 9.52 7.16 5.02"}}], "denser_layers": "The search stopped once further copies bound over 3.5 eV more weakly than a lone one on PET-MAD. Beyond 7 in the cell further copies bind over 3.5 eV more weakly than a lone one in rev-vdW-DF2, so those rows are forced packings. A real layer may saturate well before that.", "whether_the_methods_agree_on_further_copies": {"margin_eV": 0.05, "on_each_member's_sign": {"agree": 8, "disagree": 0}, "on_each_pair's_order": {"agree": 28, "disagree": 0}}, "run_times": ["a search for a fragment's layers with the learned potential PET-MAD (216 atoms): 7,068 s on 16 vCPUs (AMD EPYC).", "anneals by molecular dynamics, and relaxations with a learned potential, and not DFT, 8 runs (111 to 216 atoms): 117 to 152 s each on one shared H100.", "relaxations with a learned potential, and not DFT, 8 runs (111 to 216 atoms): 2 to 4 s each on one shared H100.", "rev-vdW-DF2 relaxation of a slab in our DFT code, 35 runs (96 to 216 atoms): 34 to 852 s each on 16 vCPUs (AMD EPYC).", "rev-vdW-DF2 single point on a slab in our DFT code, with a search for lower electronic states, 10 runs (96 to 216 atoms): 38 to 659 s each on 16 vCPUs (AMD EPYC).", "r²SCAN+rVV10 single point on a slab in our DFT code, with a search for lower electronic states, 9 runs (96 to 216 atoms): 184 to 402 s each on 16 vCPUs (AMD EPYC).", "optB88-vdW single point on a slab in our DFT code, with a search for lower electronic states, 9 runs (96 to 216 atoms): 39 to 98 s each on 16 vCPUs (AMD EPYC).", "RPBE single point on a slab in our DFT code, with a search for lower electronic states, 9 runs (96 to 216 atoms): 32 to 63 s each on 16 vCPUs (AMD EPYC, Intel Xeon)."]}